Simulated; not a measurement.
{"formula": "Ba2YGaTe5", "space_group": "Cmc2_1", "property": "electric field gradients and quadrupole couplings", "method": {"name": "r²SCAN+rVV10", "program": "dft", "known_error": "In our tests on 74 crystals, 83 quadrupole couplings of various elements lay typically 10% from the measured ones, and within 25% four times in five, though small ones can be far off."}, "notes": ["The gradients are for atoms at rest. Vzz is the tensor's principal value of largest size. A coupling is the size of eQVzz/h, for the isotope's tabulated quadrupole moment Q (Stone, IAEA, INDC(NDS)-0833, 2021). A site's number counts its element's sites in the structure's order.", "Spin–orbit coupling is left out, which can move the gradients at and beside Te. In our tests it moved some heavy elements' by next to nothing, and Bi's in Bi₂Se₃ by over half.", "The remaining notes are on the crystal's structure and ground state.", "Without spin–orbit coupling, a narrow gap in r²SCAN+rVV10 of a compound of Sb, Te, Hg or Tl can be too wide as well as too narrow.", "With spin–orbit coupling a gap in r²SCAN+rVV10 is usually too narrow, so it needn't be nearer the real one than the gap without."], "caution": "Some of these results are doubtful; see the notes after them.", "structure": {"cell": {"a": 4.467, "b": 20.16, "c": 14.149}, "sites": [["Ba", "4a", 0, 0.1215, 0], ["Ba", "4a", 0, 0.1268, 0.3612], ["Y", "4a", 0, 0.204, 0.6625], ["Ga", "4a", 0, 0.4405, 0.2609], ["Te", "4a", 0, 0.0439, 0.653], ["Te", "4a", 0, 0.2969, 0.0175], ["Te", "4a", 0, 0.3126, 0.3168], ["Te", "4a", 0, 0.3518, 0.6795], ["Te", "4a", 0, 0.4984, 0.9207]], "relaxed_in": "r²SCAN+rVV10", "starting_structure": "a measured one from the Crystallography Open Database"}, "values": {"sites": {"Ba1": {"Vzz_1e21_V_per_m2": 3.89, "asymmetry": 0.91, "isotope": "137Ba", "quadrupole_coupling_size_MHz": 22.2, "highest_NQR_line_MHz": 12.5}, "Ba2": {"Vzz_1e21_V_per_m2": 5.28, "asymmetry": 0.81, "isotope": "137Ba", "quadrupole_coupling_size_MHz": 30.2, "highest_NQR_line_MHz": 16.6}, "Y": {"Vzz_1e21_V_per_m2": 1.19, "asymmetry": 0.88}, "Ga": {"Vzz_1e21_V_per_m2": -4.0, "asymmetry": 0.39, "Vzz_axis": "towards a neighbouring Te", "isotope": "69Ga", "quadrupole_coupling_size_MHz": 16.5, "highest_NQR_line_MHz": 8.47}, "Te1": {"Vzz_1e21_V_per_m2": 35.2, "asymmetry": 0.99}, "Te2": {"Vzz_1e21_V_per_m2": -3.72, "asymmetry": 0.64}, "Te3": {"Vzz_1e21_V_per_m2": 24.4, "asymmetry": 0.14}, "Te4": {"Vzz_1e21_V_per_m2": 3.99, "asymmetry": 1.0}, "Te5": {"Vzz_1e21_V_per_m2": 42.1, "asymmetry": 0.08}}}, "ground_state": {"method": "r²SCAN+rVV10", "program": "dft", "energy_above_hull_meV_per_atom": 0, "magnetic_order": "none"}, "notes_on_the_results": {"notes": ["By Löwdin's projections, Ga's p orbital along the axis of Vzz holds 0.66 electrons, and the two across it 0.62 each on average. These counts move charge from anions to cations, so they compare only between sites with like neighbours, and to about 0.03 electron. In our tests an imbalance of under 0.2 electron followed the gradient poorly.", "Where the asymmetry is near 1, Vzz's sign and axis say little."]}, "run_times": {"this_property": ["r²SCAN+rVV10 single point with electric field gradients (18 atoms, 81 k-points): 29 s on 16 vCPUs (AMD EPYC).", "r²SCAN+rVV10 single point (18 atoms, 81 k-points): 39 s on 16 vCPUs (AMD EPYC).", "Together these used 18 vCPU-minutes."]}}